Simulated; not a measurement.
{"formula": "Al2GeSe4", "space_group": "Cccm", "property": "relaxed structure and formation energy", "method": {"name": "r²SCAN", "program": "dft", "known_error": "On compounds other than oxides and halides in our tests, it missed measured formation enthalpies by 0.06 eV per atom and volumes by 1.6% on average. Its competing phases and elements may have used any of our builds. Put on one zero, their energies agreed within 0.13 meV per atom in nine of ten, but about one magnetic run in fifty ended in another state."}, "notes": ["A learned potential took the relaxation's first steps, and DFT finished it. No distortion of lower symmetry was looked for, except any that an order of spins or orbitals brings, so the crystal may be unstable against one.", "The hull is built from a list of measured and predicted phases of these elements, in the same method. Most of those were relaxed by a learned potential and then loosely by DFT, which in a few left the potential's cell as it was.", "A label such as Se1 counts that element's sites, in the structure's order.", "The formation energy is relative to fcc Al, diamond Ge and trigonal Se.", "Our list of phases has no other structure of this formula, so none was compared.", "The gap in r²SCAN is typically 20 to 30% too narrow, by our tests."], "values": {"formation_energy_eV_per_atom": -0.667, "energy_above_hull_meV_per_atom": 119, "cohesive_energy_eV_per_atom": 3.69, "band_gap_eV": 1.76, "gap_is_direct": false, "least_direct_gap_eV": 1.78, "density_g_per_cm3": 4.34, "volume_Å3_per_atom": 24.16, "magnetic_order": "none", "dimensions_of_bonding": 3, "is_polar": false, "nearest_neighbours_Å": {"Al–Se": 2.39, "Ge–Se": 3.07}, "neighbours": {"Al": "4 Se (1 at 2.39, 2 at 2.40 and 1 at 2.42 Å) [AlSe₄ tetrahedron, angles 98 to 120°]", "Ge": "8 Se (4 at 3.07 and 4 at 3.14 Å)", "Se1": "2 Al at 2.40 Å (81° apart) and 2 Ge at 3.14 Å", "Se2": "2 Al at 2.39 and 2.42 Å (82° apart) and 2 Ge at 3.07 Å"}, "shortest_distances_of_other_pairs_Å": {"Al–Al": 3.11, "Al–Ge": 3.78}, "lowest_mixture_of_other_formulas": [{"formula": "Al2Se3", "space_group": "Cc", "share_of_atoms": 0.714, "formation_energy_eV_per_atom": -1.006, "structure_is_from": "the Materials Project"}, {"formula": "GeSe2", "space_group": "P2_1/c", "share_of_atoms": 0.214, "formation_energy_eV_per_atom": -0.317, "structure_is_from": "the Materials Project"}, {"formula": "Ge", "share_of_atoms": 0.071}], "energy_above_that_mixture_meV_per_atom": 119}, "structure": {"cell": {"a": 6.233, "b": 10.44, "c": 10.396}, "sites": [["Al", "8l", 0.0016, 0.2633, 0], ["Ge", "4a", 0, 0, 0.25], ["Se", "8k", 0.25, 0.25, 0.1757], ["Se", "8l", 0.2282, 0.9239, 0]], "relaxed_in": "r²SCAN", "before_relaxation": {"source": "a guess, made by putting other elements into another crystal's structure, and relaxing or resizing it with learned potentials", "space_group": "Cccm", "cell": {"a": 6.23, "b": 10.438, "c": 10.387}, "sites": [["Al", "8l", 0.0015, 0.2636, 0], ["Ge", "4a", 0, 0, 0.25], ["Se", "8k", 0.25, 0.25, 0.1759], ["Se", "8l", 0.2275, 0.9241, 0]]}}, "notes_on_the_results": {"notes": ["Through its 4 Se, Al shares edges with 2 Al and 2 Ge, and corners with 4 Ge. Through its 8 Se, Ge shares edges with 4 Al and 2 Ge, and corners with 8 Al and 4 Ge.", "The relaxed crystal is itself among the listed phases, one built by analogy with a form of PbAl₂Se₄.", "No moments survive from a start with parallel spins.", "The band gap is indirect, from the zone-boundary point k = (0, 1, 0) to a point near k = (0, 1, 0.41). At their nearest, the two edges' k-points lie 0.25 Å⁻¹ apart. The least direct gap lies at the zone-boundary point k = (0, 1, 0). Here k is in the reciprocal axes of the conventional cell."]}, "run_times": {"relaxation_and_ground_state": ["The learned potential PET-MAD, first guess at the structure, which DFT may not use (14 atoms): 12 s on 4 vCPUs (AMD EPYC).", "r²SCAN single point (14 atoms, 32 k-points, spin-polarised): 16 s on 4 vCPUs (AMD EPYC).", "r²SCAN relaxation (14 atoms, 32 k-points, 5 steps): 28 s on 4 vCPUs (AMD EPYC).", "r²SCAN relaxation (14 atoms, 108 k-points, 3 steps): 8 s on 16 vCPUs (AMD EPYC).", "r²SCAN single point with band energies (14 atoms, 32 k-points, bands at 57 k-points): 10 s on 16 vCPUs (AMD EPYC).", "r²SCAN single point with band energies, 5 runs (14 atoms, 32 k-points): from 14 s (bands at 7 k-points) to 19 s (bands at 20 k-points) on 4 vCPUs (AMD EPYC), summing to 82 s.", "Together these used 14 vCPU-minutes."]}}